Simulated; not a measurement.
{"formula": "Ba2Ag4In3Ga", "space_group": "P-4m2", "property": "Bader charges", "method": {"name": "r²SCAN, with Bader's analysis of the density", "program": "our DFT code", "known_error": "In our tests on over 100 crystals, our DFT code's and VASP's mean charges of an element differed by 0.01 e in the median, and by about 0.3 e at most, in perchlorates, where our DFT code's match a calculation with all the electrons."}, "notes": ["Sites are numbered by element in the order of the structure's list, and are given only where an element's atoms differ by 0.05 e or more.", "A Bader charge is not an oxidation state: in a salt it's usually smaller, and in an alloy it also counts how the atoms share the space.", "Our own script averages the atoms' charges, and gives any maximum of the density on a bond between two like atoms of a non-metal or metalloid to those atoms.", "Electrons between the atoms, as in an electride, count as an atom's unless the density has a maximum there."], "values": {"mean_charges_e": {"Ba": 1.29, "Ag": -0.62, "In": 0.01, "Ga": -0.13}, "charges_of_unlike_sites_e": {"Ag1": -0.56, "Ag2": -0.55, "Ag3": -0.69}, "mean_basin_volumes_Å3": {"Ba": 28.3, "Ag": 26.0, "In": 26.1, "Ga": 23.4}}, "structure": {"cell": {"a": 4.838, "c": 11.206}, "sites": [["Ba", "2g", 0, 0.5, 0.2525], ["Ag", "1a", 0, 0, 0], ["Ag", "1b", 0.5, 0.5, 0], ["Ag", "2g", 0, 0.5, 0.6244], ["In", "1c", 0.5, 0.5, 0.5], ["In", "2g", 0, 0.5, 0.8763], ["Ga", "1d", 0, 0, 0.5]], "relaxed_in": "r²SCAN", "starting_structure": "a calculated one from the Alexandria database"}, "ground_state": {"method": "r²SCAN", "program": "our DFT code", "energy_above_hull_meV_per_atom": 63, "magnetic_order": "none"}, "run_times": {"this_property": ["Our DFT code, r²SCAN single point with Bader charges (10 atoms, 384 k-points): 43 s on 4 vCPUs (AMD EPYC)."]}}